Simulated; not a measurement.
{"formula": "MnNiPtAl", "space_group": "I-4m2", "property": "magnetic moments under pressure", "method": {"name": "r²SCAN, from cells of slightly less and more volume with the shape and atoms relaxed, at 0 K", "program": "dft", "known_error": "In our tests of r²SCAN on three strongly magnetic metals, the net moment's fall with pressure was within 12% of the measured one in two of them, but three times too small in YFe₂, and in 29 crystals whose d ln m/d ln V was 1 or more, another meta-GGA found no magnetic order in half, and typically differed by a factor of two in the rest."}, "notes": ["The values leave out spin–orbit coupling.", "The remaining notes are on the crystal's structure and ground state.", "r²SCAN can give a metal moments that are too large, or that the real one lacks, and can choose the wrong order."], "values": {"log_moment_slope_with_log_volume": 0.58, "hydrostatic_bulk_modulus_GPa": 173}, "structure": {"cell": {"a": 3.977, "c": 6.768}, "sites": [["Mn", "2a", 0, 0, 0], ["Ni", "2c", 0, 0.5, 0.25], ["Pt", "2d", 0, 0.5, 0.75], ["Al", "2b", 0, 0, 0.5]], "relaxed_in": "r²SCAN", "starting_structure": "a calculated one from the Alexandria database"}, "ground_state": {"method": "r²SCAN", "program": "dft", "energy_above_hull_meV_per_atom": 6, "magnetic_order": "ferromagnetic"}, "notes_on_the_results": {"notes": ["With 2% less and more volume (steps of 0.02 in ln V), and the shape and atoms relaxed, in the same magnetic order, the pressure changes by +3.61 and −3.30 GPa, which is a bulk modulus of 173 GPa. Each 1% of volume changes a by 0.46% and c by 0.08%.", "The integral of the spin density's size, which is 1.28 μB per atom, changes by −1.19% when squeezed and by +1.13% when stretched, so d ln m/d ln V is 0.58. The net moment changes by −0.058 and +0.054 μB per formula unit."]}, "run_times": {"this_property": ["r²SCAN relaxation in a fixed cell, 5 runs (4 atoms, 3,888 k-points, spin-polarised, 1 step): 14 to 18 s each on 16 vCPUs (AMD EPYC), summing to 81 s."]}}